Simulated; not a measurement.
{"formula": "ZnB2O4", "space_group": "C2/c", "property": "surface energy and band edges", "of": {"face": "(1 0 0)", "termination": "B, with 2 O at 0.42 Å beneath it as cut"}, "method": {"name": "r²SCAN on a slab, with HSE06 for the band edges that are marked so", "program": "dft", "known_error": "In our tests on ten faces, ionisation energies were on average 0.4 eV off in HSE06 and 0.8 in r²SCAN, and up to 1.1 and 1.7 too low (MgO), and seven faces' affinities 0.3 and 0.4 eV off on average, and up to 0.9 and 1.2; the surface energy is untested."}, "notes": ["The cut parts groups that share a corner in the crystal, and leaves the bridging O on only one of them. Such a face may bond again in a way that wasn't found, and lie much lower.", "The cut breaks 15.9 B–O (1.52 Å) bonds per nm², for the two new faces together.", "The slab is bare and stoichiometric. A learned potential (PET-OMat) chose its cut and starting positions, from which r²SCAN relaxed it, with its middle held. A reconstruction may have been missed.", "The remaining notes are on the crystal's structure and ground state.", "The gap in r²SCAN is typically 20 to 30% too narrow, by our tests."], "values": {"surface_energy_J_per_m2": 0.52, "ionisation_energy_eV": 7.01, "electron_affinity_eV": 1.82, "ionisation_energy_hse06_eV": 7.92, "electron_affinity_hse06_eV": 1.38, "gap_at_face_eV": 5.19, "tensile_surface_stress_averaged_over_directions_N_per_m": 1.3, "outer_atoms_move_out_from_slab_middle_A": {"B": -0.34}}, "structure": {"cell": {"a": 9.25, "b": 5.736, "c": 4.398, "beta": 106.01}, "sites": [["Zn", "4e", 0, 0.1822, 0.25], ["B", "8f", 0.19, 0.3914, 0.8811], ["O", "8f", 0.1427, 0.4159, 0.5423], ["O", "8f", 0.1435, 0.1575, 0.9827]], "relaxed_in": "r²SCAN", "starting_structure": "a calculated one from the Open Quantum Materials Database", "slab": {"atoms": 140, "thickness_A": 22.2, "surface_cell": {"a": 7.23, "b": 7.23, "gamma": 75.0}}}, "ground_state": {"method": "r²SCAN", "program": "dft", "energy_above_hull_meV_per_atom": 62, "magnetic_order": "none"}, "run_times": {"this_property": ["The learned potential PET-OMat, first guess at the structure, which DFT may not use (14 atoms): 10 s on 4 vCPUs (Intel Xeon).", "The learned potential PET-OMat, screening and relaxations of candidate slabs, 3 runs (at most 128 atoms): from 99 s (1 face) to 14 min (15 faces) on 16 vCPUs (AMD EPYC), summing to 19 min.", "r²SCAN relaxation in a fixed cell, 8 runs (cell with vacuum): from 13 s (70 atoms, 12 k-points, 3 steps) to 1.7 min (84 atoms, 9 k-points, 17 steps) on 16 vCPUs (Intel Xeon), summing to 5.6 min.", "r²SCAN single point, 10 runs: from 8 s (28 atoms, 54 k-points) to 44 s (140 atoms, 9 k-points, cell with vacuum) on 16 vCPUs (Intel Xeon), summing to 3.9 min.", "r²SCAN single point, 5 runs: from 13 s (14 atoms, 100 k-points) to 41 s (56 atoms, 6 k-points, cell with vacuum) on 4 vCPUs (Intel Xeon), summing to 2.2 min.", "r²SCAN single point with band energies, 4 runs (cell with vacuum): from 55 s (84 atoms, 15 k-points, bands at 26 k-points) to 2.5 min (140 atoms, 9 k-points, bands at 20 k-points) on 16 vCPUs (Intel Xeon), summing to 5.3 min.", "r²SCAN single point with band energies, 2 runs (14 atoms, bands at 1 k-point): 6 s (50 k-points) and 8 s (60 k-points) on 4 vCPUs (Intel Xeon).", "HSE06 single point with band energies (14 atoms, 50 k-points, bands at 1 k-point): 10 s on 16 vCPUs (Intel Xeon).", "HSE06 single point, 4 runs (cell with vacuum): from 33 s (42 atoms, 9 k-points) to 2.4 min (84 atoms, 4 k-points) on 16 vCPUs (Intel Xeon), summing to 6.0 min.", "Together these used 11 vCPU-hours.", "These runs were for 4 cuts of its faces together."]}}